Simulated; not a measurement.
{"material": "amorphous Hf₇₅Ta₂₀La₅ oxide", "nominal_atomic_percent": {"Hf": 24.39, "La": 1.63, "O": 67.48, "Ta": 6.5}, "how_its_cells_were_made": "The learned potential PET-MAD-S 1.6 cooled 6 melts of about 98 atoms (starting temperature 4200 to 4400 K) at 93 to 98 K/ps, with its pressure corrected to DFT's, to 45% of their starting temperature, and then to 300 K in a few ps. VASP, in r²SCAN+rVV10 without spin, then relaxed each glass's atoms and volume at 0 K. Springs kept the hot anions from pairing. So fast a quench leaves more disorder than a real glass has, and the composition may really crystallise or unmix.", "cell": "Number 6 of 6. One cell's values scatter about the glass's.", "atoms_in_the_cell": {"Hf": 24, "La": 2, "O": 66, "Ta": 6}, "structure": {"method": "A learned potential's quench, last relaxed in r²SCAN+rVV10 by our DFT code.", "cubic_cell_side_angstrom": 10.585, "positions_angstrom": {"Hf": [[0.71, 8.3, 1.91], [0.01, 6.39, 5.36], [9.86, 0.62, 3.03], [5.7, 7.52, 9.32], [8.9, 8.46, 7.31], [2.52, 6.11, 3.42], [0.81, 2.82, 5.33], [4.19, 10.07, 10.21], [4.75, 8.1, 2.05], [1.25, 9.8, 5.56], [7.45, 2.35, 5.29], [5.61, 4.03, 7.75], [9.17, 2.38, 10.54], [3.06, 1.78, 7.42], [3.2, 6.04, 7.08], [4.07, 3.1, 4.79], [1.51, 3.58, 1.7], [0.95, 3.91, 8.67], [4.1, 2.59, 10.53], [2.79, 6.29, 0.07], [6.18, 1.73, 2.36], [9.65, 1.09, 7.47], [2.72, 0.68, 2.93], [6.21, 4.85, 0.72]], "La": [[8.34, 9.37, 0.13], [6.34, 6.23, 4.85]], "O": [[1.13, 9.96, 3.38], [10.3, 10.05, 1.36], [2.86, 3.15, 8.88], [2.12, 10.2, 9.82], [2.74, 1.86, 1.31], [0.26, 10.03, 7.57], [4.68, 5.87, 8.58], [0.54, 2.9, 10.52], [8.89, 9.59, 3.7], [4.91, 9.25, 8.37], [4.65, 7.38, 6.37], [9.38, 2.66, 6.13], [3.08, 9.15, 4.89], [4.5, 1.44, 3.46], [0.83, 2.05, 2.99], [6.06, 3.29, 4.21], [5.4, 0.98, 0.7], [2.52, 3.64, 6.26], [2.27, 7.96, 7.53], [3.68, 8.02, 10.0], [4.5, 6.53, 3.44], [7.48, 8.05, 5.81], [8.98, 6.32, 4.11], [2.76, 7.6, 1.97], [9.46, 3.16, 8.56], [7.24, 2.9, 7.26], [10.49, 8.34, 5.82], [8.77, 2.62, 3.65], [9.22, 6.43, 6.97], [2.82, 4.05, 3.41], [8.31, 1.28, 1.49], [2.52, 1.56, 4.96], [8.31, 10.48, 6.44], [4.71, 4.85, 6.04], [4.81, 2.34, 6.6], [7.06, 0.82, 4.01], [7.99, 3.97, 0.07], [9.54, 7.37, 1.3], [5.6, 3.68, 9.7], [9.87, 4.34, 1.68], [4.91, 6.39, 0.74], [8.95, 0.76, 9.36], [2.1, 6.19, 5.41], [5.61, 10.1, 5.71], [7.13, 5.34, 7.73], [5.89, 8.84, 0.4], [5.33, 3.38, 1.66], [1.23, 7.71, 10.53], [0.22, 4.48, 4.18], [8.03, 4.44, 5.32], [2.05, 5.64, 8.77], [6.24, 8.59, 3.39], [1.46, 5.62, 1.63], [3.73, 9.87, 1.78], [0.95, 2.07, 7.44], [0.01, 0.81, 5.19], [7.38, 8.43, 8.62], [3.09, 4.29, 0.49], [0.17, 4.6, 6.79], [4.17, 1.13, 9.06], [9.92, 8.44, 9.12], [7.44, 5.17, 2.36], [10.15, 5.4, 9.57], [2.74, 10.42, 7.03], [0.78, 7.24, 3.58], [7.4, 6.45, 10.41]], "Ta": [[9.1, 5.75, 0.4], [8.97, 4.55, 3.41], [8.74, 4.44, 7.19], [4.22, 9.21, 6.49], [1.28, 8.82, 8.93], [7.28, 9.55, 4.69]]}}, "density": {"method": "The volume that VASP's r²SCAN+rVV10 gave after the learned potential's quench.", "known_error": "It was 4% from the measured density (root mean square) in 45 oxide glasses and dense films.", "g_per_cm3": 9.39}, "thermal_conductivity": {"method": "Calculated by the harmonic theory of Allen and Feldman, in r²SCAN+rVV10 without spin, by our plane-wave PAW DFT code. That relaxed the cell's atoms again at its volume, to 0.003 eV/Å, and found its force constants by perturbation theory, at 500 eV and Γ. They were interpolated to 4×4×4 wavevectors, with the long-ranged forces of the Born charges. A mode's diffusivity sums its couplings to the others by the heat flux, and we gave that sum's delta function a Gaussian's standard deviation of 1.2 meV, which is four spacings of the lower half of the modes. The modes have Bose–Einstein statistics, and the structure is frozen at every temperature. Anharmonicity, the long free paths of sound waves, any electrons' heat and a film's interfaces are left out.", "known_error": "It usually reads low, and it failed its check on films. For about 55 bulk oxide glasses at room temperature, it gave a median 0.8 of the measured value, and 0.65 to 1.1 for eight in ten. About a quarter of those were measured as diffusivities, which we multiplied by our own heat capacities. For 19 oxide and nitride films the median was 0.8 too, but that range was 0.5 to 1.6, and it predicted the changes between one laboratory's films no better than assuming none. In–Zn and In–Ga–Zn oxides read 0.45 to 0.75, and no oxide of Hf or Zr could be checked. Other temperatures are nearly unchecked, and the cold values can be much lower still, as Si₃N₄'s was at 100 K.", "at_300_k_w_per_m_k": 0.871, "along_x_y_and_z_at_300_k_w_per_m_k": [0.896, 0.854, 0.862], "by_temperature_w_per_m_k": {"100 K": 0.419, "150 K": 0.581, "200 K": 0.708, "250 K": 0.802, "300 K": 0.871, "400 K": 0.958, "500 K": 1.01, "600 K": 1.04}}, "dielectric_response": {"method": "Perturbation theory in r²SCAN+rVV10 by our DFT code, on a shifted 2×2×2 mesh, with the ions' part from the harmonic modes at Γ. One soft mode can dominate that part in a cell.", "known_error": "These weren't themselves checked against measurements. In 356 oxide cells both constants were a median 2% above those of a method in VASP, whose static constant erred by about 25% against measured oxides. That one was 1.6 to 1.8 times too high for five of nine films with much La or Zr, and only 0.4 to 0.6 of the four highest measured constants, those of Nb₂O₅, SrTa₂O₆, LaLuO₃ and a bismuth borate.", "electronic_dielectric_constant": 4.59, "static_dielectric_constant": 23.1, "mean_born_charges_e": {"Hf": 5.09, "La": 4.39, "O": -2.51, "Ta": 5.82}}, "run_times": ["r²SCAN+rVV10 relaxation, perturbation theory with a field and Allen–Feldman sums in our DFT code (98 atoms): 704 s on 16 vCPUs (AMD EPYC)."]}